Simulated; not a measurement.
{"step": "MoBr4* + Si* → MoBr3* + SiBr*", "face": "tetragonal MoSi₂(110)", "about": "Part of a network of reactions for the thermal atomic layer deposition of MoSi2 on itself. The slab was cut from the crystal at rev-vdW-DF2's lattice (a = 3.215, c = 7.867 Å), and is 6.8 Å thick, with its lowest 50% of atoms held and Mo and Si outermost. In rev-vdW-DF2 its surface energy is 8% above that of the lowest face that was tried, (112), at chemical potentials midway between those of the film's equilibria with its two neighbouring solids. In rev-vdW-DF2's tests of this slab with Cl, CO and an adatom, a finer k-mesh than the energies' moved an energy of adsorption by up to 0.005 eV (0.2%), a wider cell (where the site was the same) by 0.007 eV (0.3%), and more held layers by 0.04 eV (2.1%), where the percentages are of those energies' mean size. The film is taken to be this form of the crystal, though it may grow in another, or be amorphous.", "method": "Plane-wave PAW DFT in our DFT code. rev-vdW-DF2 made the structures and vibrations, from starts that learned potentials proposed, and r²SCAN+rVV10, optB88-vdW and RPBE are single points on those structures. optB88-vdW is close kin to rev-vdW-DF2, so their agreement shows little, and RPBE has no dispersion, so it binds large fragments too weakly. A star marks what is adsorbed. Each fragment is alone in its cell on a clean face, where a film that grows is crowded and rough. Energies are electronic, with no zero-point energy unless they say so. The slab is Mo28Si56, with its lowest 42 atoms held, in a cell of 1.25 nm² by 25 Å, with a dipole correction. Its k-mesh is 2×2 shifted for structures and 3×3 for energies, which are extrapolated from a Gaussian smearing of 0.2 eV. Each energy had a search for lower electronic states. rev-vdW-DF2's also tested for a magnet, and the other methods have spin only where it found one. Wavenumbers are with the slab held still, so by the reduced mass the stretch of a bond to one of its atoms is too low, by up to about half where that atom is much the lighter. Reactants and products are each at their lowest found, and apart, from runs that aren't among those timed here. For a metal complex that any cycle doses, a whole silane, H2, O2, O3 and N2O, that is only among the forms in which it lands from the gas. Atoms count as bonded within 1.22 times the sum of their covalent radii plus 0.1 Å, and hollows of different stacking aren't told apart.", "search": "The learned potential PET-MAD began 18 scans and 40 guesses with the bonds half made, and refined the lowest, which it also tried at 24 other places. Another learned potential climbed from 32 copies of the lowest tops. DFT tried 4 of the lowest paths, and a lower one may exist. Moves between sites and conformers are taken to be faster than the step. One calculator jumped between all these structures, which is the likely cause of any warning on its trajectory's energy.", "known_errors": ["Against 15 barriers of small molecules on Ru, Rh, Ir and NiAl, derived from measurements (three are those of functionals that match molecular beams, one of them RPBE), the mean absolute error was 0.41 eV (46% of the mean size) in rev-vdW-DF2, 0.50 (55%) in r²SCAN+rVV10, 0.35 (39%) in optB88-vdW and 0.16 (18%) in RPBE. On average rev-vdW-DF2 put the 7 from the gas 0.56 eV (77%) too low, the 5 splittings on the surface 0.29 eV (31%) too low and the 3 recombinations 0.28 eV (22%) too high. In rev-vdW-DF2, 29 differences between them of over 0.2 eV (0.87 on average) were 58% off, and 86% had the right sign. So rev-vdW-DF2 missed our pass mark (0.2 eV and 25%, with differences under 50% off and 85% right in sign). RPBE met it. Trends between faces are barely tested. No measured case had a halogen, a precursor or a large ligand, or was on Mo or a silicide.", "In all 26 whole reactions that were checked against tabulated enthalpies (of metal halides, carbonyls and RuO₄), all four methods put the way from the gaseous precursor to the film too far uphill, by a mean 1.6 to 1.9 eV a molecule (47% to 57% of the mean size). Their spread doesn't show this error, and how it's shared among the steps is unknown.", "A random 162 steps were searched again on PET-MAD alone, about three times as hard and from another seed. In rev-vdW-DF2 its top was over 0.1 eV lower (about 14% of a typical barrier) in 24, and that much higher in 11. Only 10 of the lower ones were converged saddles that lead to the products, and those were at most 0.5 eV lower.", "As a test of the program alone, VASP made r²SCAN+rVV10 single points on the same structures for 1099 steps of smaller fragments without spin. Its barriers differed from our DFT code's by a mean 0.004 eV (0.6% of their mean size), and by at most 0.03."], "outcome": "The top is a saddle that was converged on DFT's forces, with a negative curvature along its mode. DFT relaxations from its two sides gave the structures before and after it. Those could stop at 0.05 eV/Å, so either may be a shelf and no true minimum.", "top_above_the_reactants_eV": {"rev-vdW-DF2": 1.08, "r²SCAN+rVV10": 1.11, "optB88-vdW": 1.05, "RPBE": 1.02, "range": "0.09 eV, 8% of their mean size (0.06 eV without RPBE)"}, "reaction_energy_eV": {"rev-vdW-DF2": 0.8, "r²SCAN+rVV10": 1.05, "optB88-vdW": 0.77, "RPBE": 0.62, "range": "0.43 eV, 53% of their mean size (0.28 eV without RPBE)", "signs": "agree"}, "rates": {"about": "By transition-state theory, at kT/h over the highest in free energy of the top and the two sides, with no tunnelling, diffusion or count of equivalent paths. Where two fragments meet, a constant is per site, and is to be multiplied by both coverages. The adsorbate's atoms vibrate harmonically on a rigid slab, with imaginary modes and those under 50 cm⁻¹ raised to that, which understates the entropy of what is loosely bound.", "°C": [200, 300, 400], "forward": {"rev-vdW-DF2_zero_point_change_to_the_top_eV": -0.02, "rev-vdW-DF2_prefactor_over_the_top_at_300_°C_per_s": "1.3e+13", "log10_rate_constant_per_s": {"rev-vdW-DF2": [1.8, 3.8, 5.2], "r²SCAN+rVV10": [1.4, 3.5, 5.0], "optB88-vdW": [2.1, 4.1, 5.4], "RPBE": [2.4, 4.3, 5.6], "range": [1.0, 0.8, 0.6], "range_without_RPBE": [0.7, 0.6, 0.4]}}, "backward": {"rev-vdW-DF2_zero_point_change_to_the_top_eV": -0.01, "rev-vdW-DF2_prefactor_over_the_top_at_300_°C_per_s": "2.4e+12", "log10_rate_constant_per_s": {"rev-vdW-DF2": [9.4, 10.0, 10.3], "r²SCAN+rVV10": [11.7, 11.9, 12.0], "optB88-vdW": [9.5, 10.0, 10.4], "RPBE": [8.2, 9.0, 9.5], "range": [3.5, 2.9, 2.5], "range_without_RPBE": [2.3, 1.9, 1.7]}}}, "in_rev-vdW-DF2": {"apart": {"MoBr4*": "Mo to 2 Mo and 2 Si; Br to 1 Mo (×2); Br to 1 Mo and 1 Si (×2)", "Si*": "Si to 2 Mo and 2 Si", "MoBr3*": "Mo to 3 Mo and 4 Si; Br to 1 Mo (×3)", "SiBr*": "Si to 2 Mo and 2 Si; Br to 1 Mo"}, "along_the_path": {"before": {"eV_against_the_top_on_the_structures_mesh": -0.46, "parting_Mo1–Br5_Å": 2.63, "forming_Br5–Si6_Å": 3.34, "bonded": "Mo to 2 Mo and 2 Si; Br to 1 Mo (×3); Br to 1 Mo and 1 Si; Si to 2 Mo and 2 Si"}, "top": {"eV_against_the_top_on_the_structures_mesh": 0.0, "parting_Mo1–Br5_Å": 3.72, "forming_Br5–Si6_Å": 2.65, "bonded": "Mo to 2 Mo and 2 Si; Br to 1 Mo (×4); Si to 2 Mo and 2 Si"}, "after": {"eV_against_the_top_on_the_structures_mesh": -0.04, "parting_Mo1–Br5_Å": 4.32, "forming_Br5–Si6_Å": 2.48, "bonded": "Mo to 2 Mo and 2 Si; Br to 1 Mo (×4); Si to 2 Mo and 2 Si"}}, "at_the_top": {"bonds_to_the_slab_Å": {"Mo1–Si(s)": [2.41, 2.55], "Mo1–Mo(s)": [3.08, 3.15], "Br2–Mo(s)": [2.68], "Br3–Mo(s)": [2.69], "Br4–Mo(s)": [2.85], "Br5–Mo(s)": [2.72], "Si6–Si(s)": [2.31, 2.33], "Si6–Mo(s)": [2.98, 3.0]}, "own_bonds_Å": {"Mo1–Br2": 2.52, "Mo1–Br3": 2.52, "Mo1–Br4": 2.65, "Br5–Si6": 2.65}, "bader_charge_e": -0.94, "bader_charges_e": {"Mo1": 0.72, "Br2": -0.47, "Br3": -0.47, "Br4": -0.46, "Br5": -0.48, "Si6": 0.21}, "work_function_eV": {"clean": 4.45, "with_it": 4.84}, "d_band_centre_of_the_bonded_atoms_when_clean_eV": -0.11, "moment_of_the_cell_μB": 1.45, "largest_move_of_a_slab_atom_Å": 0.17, "wavenumbers_cm-1": "52i 34 48 51 54 66 73 101 115 118 123 143 154 164 215 248 253 307", "structure_Å": "Mo1 0.00 0.00 2.07; Br2 -0.70 -2.35 2.65; Br3 0.12 2.45 2.64; Br4 2.57 -0.44 2.56; Br5 -3.63 0.58 2.65; Si6 -3.62 3.11 1.87; Si(s) 1.13 -0.16 -0.06; Si(s) -1.48 0.33 0.01; Mo(s) -0.64 -2.17 -0.02; Mo(s) 0.27 2.32 -0.04; Mo(s) 3.64 -0.67 -0.07; Mo(s) -4.04 0.83 -0.02; Si(s) -2.27 2.84 0.00; Si(s) -5.04 3.31 0.06; Mo(s) -3.19 5.32 -0.09"}}, "run_times": ["a search for a fragment's poses with the learned potential PET-MAD (89 atoms): 1,080 s on 16 vCPUs (AMD EPYC).", "a search for a step's saddles with the learned potential PET-MAD (90 atoms): 758 s on 16 vCPUs (Intel Xeon).", "rev-vdW-DF2 search for a saddle and its ends in our DFT code, with the learned potential PET-MAD choosing the steps, 2 runs (90 atoms): 1,060 to 5,686 s each on 16 vCPUs (AMD EPYC, Intel Xeon).", "rev-vdW-DF2 relaxation of a slab in our DFT code (84 atoms): 23 s on 16 vCPUs (AMD EPYC).", "rev-vdW-DF2 single point on a slab in our DFT code, with a search for lower electronic states, 3 runs (84 to 90 atoms): 23 to 313 s each on 16 vCPUs (AMD EPYC).", "r²SCAN+rVV10 single point on a slab in our DFT code, with a search for lower electronic states, 2 runs (84 to 90 atoms): 89 to 461 s each on 16 vCPUs (AMD EPYC, Intel Xeon).", "optB88-vdW single point on a slab in our DFT code, with a search for lower electronic states, 2 runs (84 to 90 atoms): 34 to 144 s each on 16 vCPUs (AMD EPYC).", "RPBE single point on a slab in our DFT code, with a search for lower electronic states, 2 runs (84 to 90 atoms): 37 to 158 s each on 16 vCPUs (AMD EPYC).", "searches for saddles and their ends with a learned potential, and not DFT (90 atoms): 30 s on one shared H100.", "rev-vdW-DF2 force constants of an adsorbate by finite differences in our DFT code (90 atoms): 748 s on 16 vCPUs (AMD EPYC)."]}